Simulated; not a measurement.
{"formula": "Ti3CuGa2", "space_group": "Cmmm", "property": "orbital make-up of the electronic states", "method": {"name": "r²SCAN, with Löwdin's projections of the states", "program": "our DFT code", "known_error": "In our tests on 61 crystals, our DFT code and VASP agreed within 0.05 eV on a centre and 1 point on a share nine times in ten, but another choice of orbitals often changes a share by 10 to 60% of itself, and typically moves a centre by 0.1 eV, or by 0.3 for an early metal's d and 0.7 for a metal's p."}, "notes": ["Our DFT code projects the states on free atoms' orbitals, made orthogonal by Löwdin's method, and our own script averages over energy, so counts and shares are approximate.", "A shell's centre is the mean energy of the middle 80% of its filled states, over all its element's atoms, and its marks are the means around their 10% and 90% points. Its count includes its share of the bonds, so a formally empty shell has one too.", "Energies are from the Fermi level, and states are counted down to −12 eV, or −17 for Ti 3d, Ga 4s and Ga 4p. A shell may have gaps between its marks, so its centre is a mean and needn't be a level. Weight in a distant band can pull a mark far out, and the centre too.", "Densities of states are of both spins, and are converged to about 5%, except beside narrow peaks and in dips. Those at the Fermi level are averaged over about 0.1 eV, so beside a steep edge they take in its tail.", "The rest of the states lies in shells that aren't named, such as most elements' outer s, or in no orbital, as between the atoms. Most metals' empty p shells aren't projected on, so their neighbours' counts and shares take in part of that weight.", "The remaining notes are on the crystal's structure and ground state.", "r²SCAN can give a metal moments that are too large, or that the real one lacks, and can choose the wrong order."], "structure": {"cell": {"a": 3.942, "b": 11.889, "c": 3.891}, "sites": [["Ti", "2a", 0, 0, 0], ["Ti", "4i", 0, 0.3344, 0], ["Cu", "2c", 0.5, 0, 0.5], ["Ga", "4j", 0, 0.1612, 0.5]], "relaxed_in": "r²SCAN", "starting_structure": "a calculated one from the Alexandria database"}, "values": {"filled_shells": {"Ti 3d": {"electrons_per_atom": 2.9, "centre_eV": -1.78, "lower_mark_eV": -4.5, "upper_mark_eV": -0.4}, "Cu 3d": {"electrons_per_atom": 9.6, "centre_eV": -3.34, "lower_mark_eV": -3.9, "upper_mark_eV": -2.3}, "Ga 4s": {"electrons_per_atom": 1.2, "centre_eV": -6.94, "lower_mark_eV": -9.0, "upper_mark_eV": -3.1}, "Ga 4p": {"electrons_per_atom": 2.6, "centre_eV": -3.01, "lower_mark_eV": -6.5, "upper_mark_eV": -0.9}}, "states_at_the_fermi_level_per_eV_per_atom": 0.44, "mean_states_per_eV_per_atom_in_ranges_from_the_fermi_level": {"−1.5 to 0 eV": 0.69, "−0.3 to 0 eV": 0.51, "0 to 0.3 eV": 0.48, "0 to 1.5 eV": 0.78}, "shares_at_the_fermi_level_percent": {"Ti 3d": 74, "Ga 4p": 15, "Cu 3d": 4, "the rest": 6}, "states_at_the_fermi_level_per_eV_per_atom_of_its_element": {"Ti 3d": 0.65, "Cu 3d": 0.11, "Ga 4s": 0.006, "Ga 4p": 0.2}}, "ground_state": {"method": "r²SCAN", "program": "our DFT code", "energy_above_hull_meV_per_atom": 23, "magnetic_order": "antiferromagnetic"}, "notes_on_the_results": {"notes": ["Within 1.5 eV of the Fermi level the density of states, per eV and atom and averaged over about 0.1 eV, is highest (1.22) at the upper end of that range. Within 1.5 eV of the Fermi level it is lowest (0.44) at the Fermi level."]}, "run_times": {"this_property": ["Our DFT code, r²SCAN single point with density of states (12 atoms, 500 k-points, 2,916-point k-mesh for the density of states, spin-polarised): 66 s on 16 vCPUs (AMD EPYC)."]}}